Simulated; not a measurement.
{"formula": "KMo6S8", "space_group": "R-3", "property": "magnetic ground state among collinear orders", "method": {"name": "r²SCAN", "program": "dft", "known_error": "On metals with no moment on V to Ni or in an f shell in our tests, it told rightly whether a magnet has a net moment or is an antiferromagnet in 4 of 7, gave moments to 7 of 18 that have no magnetic order, and made weak magnets' moments several times too large. Its competing phases and elements may have used one too. Put on one zero, their energies agreed within 0.13 meV per atom in nine of ten, but about one magnetic run in fifty ended in another state."}, "notes": ["The moments are spins alone, and a site's is that within a sphere whose radius is about 0.4 of its atom's shortest bond.", "A label such as S1 counts that element's sites, in the structure's order.", "The polarisation is averaged over about 0.1 eV."], "caution": "Some of these results are doubtful; see the notes after them.", "structure": {"cell": {"a": 9.356, "c": 11.699}, "sites": [["K", "3a", 0, 0, 0], ["Mo", "18f", 0.009, 0.1679, 0.4042], ["S", "6c", 0, 0, 0.2478], ["S", "18f", 0.0203, 0.3141, 0.5832]], "relaxed_in": "r²SCAN", "starting_structure": "a calculated one from the Materials Project"}, "values": {"magnetic_order": "ferromagnetic", "kind_of_order_is_decided_in_this_method": false, "net_moment_μB_per_formula_unit": 1.33, "magnetisation_T": 0.053, "site_moments_μB": {"Mo": 0.12, "S1": 0.04}, "spin_polarisation_at_fermi_level_percent": 39, "list_of_orders": [{"order": "parallel spins", "energy_meV_per_magnetic_atom": 0}, {"order": "no moments", "energy_meV_per_magnetic_atom": 5.3}]}, "ground_state": {"method": "r²SCAN", "program": "dft", "energy_above_hull_meV_per_atom": 29}, "notes_on_the_results": {"notes": ["By their coarse meshes of k-points, the list's energies can be several meV off.", "The magnetic order is undecided, since a rougher run with opposed spins, which are slight within the atomic spheres, ended near or below parallel spins and wasn't followed up. The values are for the lowest of the other states. The pairs that S bridges at over 140° are Mo–S–Mo at 4.78 Å (140°). DFT often gives a metal weak moments that the real one lacks, so this one's may not be real.", "No state is clearly lower than this one, of those found from seven collinear starts. The list's distances and energies, per Mo, are from rougher runs with fewer k-points, on the structure relaxed from parallel spins. With the two compared states relaxed and with the full k-points, the best other state lies 4.5 meV per Mo higher. One rougher run, whose opposed spins are slight within the atomic spheres, ended 1.0 meV per Mo above parallel spins, and isn't counted among the other states. So their lead may be smaller.", "It isn't a half-metal: the majority spin has a gap of 1.48 eV, but the Fermi level lies 0.28 eV below it."]}}